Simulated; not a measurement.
{"material": "amorphous Hf₂La₂O₇ on GaN", "family": "amorphous insulators on GaN and silicon carbide", "design": {"channel": "GaN", "host": "Hf", "guest": "La", "share": 0.5, "nitrogen": 0}, "what": "one periodic stack of amorphous Hf₂La₂O₇ and GaN(0001), with two interfaces", "formula": "Ga120Hf18La18H18N120O72", "method": "Quenched from the melt with the learned potential PET-MAD, and partly relaxed in r²SCAN with the channel's inner planes held. The barriers use this stack's line-up, HSE06 edges for the channel, and dielectric-dependent PBE0 edges for the vibrating glass. The channel is two mirrored halves, whose backs are capped with hydrogen and face each other across a gap.", "check_against_measurements": {"summary": "Barriers for holes were compared with 18 photoemission values from three groups, mostly of simple oxides on GaN. A change of insulator within one group's values was 0.63 eV off, against 1.03 eV for predicting no change, but among the metal oxides alone it was hardly better than predicting no change. Barriers for electrons failed the same check (1.6 eV off, no better than no change), and oxynitrides, the interface's own dipole and the other properties are unchecked.", "properties": {"barrier for holes": {"bar": "missed, with an error in a change of 0.63 eV, where 0.5 was allowed and predicting no change gives 1.03", "least_change_taken_as_resolved": "0.65 eV"}}, "failed": {"barrier for electrons": "an error in a change of 1.63 eV, against a bar of 0.50 and 1.60 for predicting no change"}}, "known_limit": "Against 12 measured cases on GaN and SiC, ten of this method's conduction edges were within about 0.8 eV, as often high as low. MgO's was about 3 eV too low, and that of an oxide of Al and Ti 1.5 eV too high. So a change in the barrier for electrons between insulators was no better than predicting none.", "caveats": ["By our own rule, a cell is partly crystallised if its cations' strongest Bragg peak is over half a perfect crystal's. Glassy ones have 0.15 to 0.4 of it, and some lie between.", "The hybrid's gaps of these glasses can miss those of real films by about 2 eV either way. Silica's is 9.9 eV against a measured 8.9 (Afanas'ev and Stesmans, 2000), and MgO's barriers on GaN are 2.3 eV for holes and 0.1 for electrons, against a measured 1.2 and 2.8 (Supardan and colleagues, 2019)."], "against_photoemission": "This very pair wasn't compared. In the check's HfO₂ on GaN, the barrier for holes is 0.31 eV above the median of 2 series of measurements (whose values span 1.3 eV). In the check's La₂O₃ on GaN, the barrier for holes is 0.97 eV below one group's measured value. This design may miss by another amount.", "quench_ps": 13.8, "partly_crystallised": false, "strongest_bragg_peak_of_the_cations": 0.381, "barriers_ev": {"electrons": 2.071, "holes": 0.539}, "r2scan_gap_at_one_k_point_ev": 2.239, "largest_force_left_ev_angstrom": 0.103, "structure_from_learned_potential": {"lattice_angstrom": [[9.567, 5.524, 0.0], [-9.567, 5.524, 0.0], [0.0, 0.0, 46.183]], "sites_fractional": [["Ga", 0.0006, 0.499, 0.6066], ["Ga", 0.166, 0.8273, 0.6069], ["Ga", 0.9986, 0.9972, 0.6071], ["Ga", 0.1688, 0.3345, 0.6075], ["Ga", 0.3355, 0.6652, 0.608], ["Ga", 0.3369, 0.1732, 0.6077], ["Ga", 0.5083, 0.5025, 0.6077], ["Ga", 0.6695, 0.8374, 0.609], ["Ga", 0.5021, 0.9995, 0.6093], ["Ga", 0.6649, 0.3313, 0.6073], ["Ga", 0.8333, 0.6658, 0.5962], ["Ga", 0.8354, 0.1665, 0.6078], ["N", 0.1694, 0.6642, 0.5928], ["N", 0.334, 0.0006, 0.5954], ["N", 0.1659, 0.1649, 0.5942], ["N", 0.3396, 0.5008, 0.5943], ["N", 0.5018, 0.8338, 0.5943], ["N", 0.5024, 0.3348, 0.5926], ["N", 0.6688, 0.6731, 0.5925], ["N", 0.8338, 0.9999, 0.5934], ["N", 0.6671, 0.1653, 0.594], ["N", 0.8316, 0.4968, 0.5925], ["N", 0.0031, 0.8331, 0.5922], ["N", 0.0007, 0.3326, 0.5935], ["Ga", 0.1676, 0.6664, 0.551], ["Ga", 0.3345, 0.0007, 0.5521], ["Ga", 0.167, 0.1669, 0.5516], ["Ga", 0.334, 0.5003, 0.5517], ["Ga", 0.5001, 0.8337, 0.5519], ["Ga", 0.5002, 0.3335, 0.551], ["Ga", 0.6636, 0.6676, 0.55], ["Ga", 0.8328, 0.9999, 0.5514], ["Ga", 0.6665, 0.1657, 0.5517], ["Ga", 0.8329, 0.4964, 0.5498], ["Ga", 0.0034, 0.8364, 0.5497], ["Ga", 0.9999, 0.3325, 0.5514], ["N", 0.0, 0.5, 0.5374], ["N", 0.1667, 0.8333, 0.5374], ["N", 0.0, 0.0, 0.5374], ["N", 0.1667, 0.3333, 0.5374], ["N", 0.3333, 0.6667, 0.5374], ["N", 0.3333, 0.1667, 0.5374], ["N", 0.5, 0.5, 0.5374], ["N", 0.6667, 0.8333, 0.5374], ["N", 0.5, 0.0, 0.5374], ["N", 0.6667, 0.3333, 0.5374], ["N", 0.8333, 0.6667, 0.5374], ["N", 0.8333, 0.1667, 0.5374], ["Ga", 0.0, 0.5, 0.4951], ["Ga", 0.1667, 0.8333, 0.4951], ["Ga", 0.0, 0.0, 0.4951], ["Ga", 0.1667, 0.3333, 0.4951], ["Ga", 0.3333, 0.6667, 0.4951], ["Ga", 0.3333, 0.1667, 0.4951], ["Ga", 0.5, 0.5, 0.4951], ["Ga", 0.6667, 0.8333, 0.4951], ["Ga", 0.5, 0.0, 0.4951], ["Ga", 0.6667, 0.3333, 0.4951], ["Ga", 0.8333, 0.6667, 0.4951], ["Ga", 0.8333, 0.1667, 0.4951], ["N", 0.1667, 0.6667, 0.4812], ["N", 0.3333, 1.0, 0.4812], ["N", 0.1667, 0.1667, 0.4812], ["N", 0.3333, 0.5, 0.4812], ["N", 0.5, 0.8333, 0.4812], ["N", 0.5, 0.3333, 0.4812], ["N", 0.6667, 0.6667, 0.4812], ["N", 0.8333, 1.0, 0.4812], ["N", 0.6667, 0.1667, 0.4812], ["N", 0.8333, 0.5, 0.4812], ["N", 0.0, 0.8333, 0.4812], ["N", 1.0, 0.3333, 0.4812], ["Ga", 0.1667, 0.6667, 0.4388], ["Ga", 0.3333, 1.0, 0.4388], ["Ga", 0.1667, 0.1667, 0.4388], ["Ga", 0.3333, 0.5, 0.4388], ["Ga", 0.5, 0.8333, 0.4388], ["Ga", 0.5, 0.3333, 0.4388], ["Ga", 0.6667, 0.6667, 0.4388], ["Ga", 0.8333, 1.0, 0.4388], ["Ga", 0.6667, 0.1667, 0.4388], ["Ga", 0.8333, 0.5, 0.4388], ["Ga", 0.0, 0.8333, 0.4388], ["Ga", 1.0, 0.3333, 0.4388], ["N", 0.0, 0.5, 0.425], ["N", 0.1667, 0.8333, 0.425], ["N", 0.0, 0.0, 0.425], ["N", 0.1667, 0.3333, 0.425], ["N", 0.3333, 0.6667, 0.425], ["N", 0.3333, 0.1667, 0.425], ["N", 0.5, 0.5, 0.425], ["N", 0.6667, 0.8333, 0.425], ["N", 0.5, 0.0, 0.425], ["N", 0.6667, 0.3333, 0.425], ["N", 0.8333, 0.6667, 0.425], ["N", 0.8333, 0.1667, 0.425], ["Ga", 0.0, 0.5, 0.3826], ["Ga", 0.1667, 0.8333, 0.3826], ["Ga", 0.0, 0.0, 0.3826], ["Ga", 0.1667, 0.3333, 0.3826], ["Ga", 0.3333, 0.6667, 0.3826], ["Ga", 0.3333, 0.1667, 0.3826], ["Ga", 0.5, 0.5, 0.3826], ["Ga", 0.6667, 0.8333, 0.3826], ["Ga", 0.5, 0.0, 0.3826], ["Ga", 0.6667, 0.3333, 0.3826], ["Ga", 0.8333, 0.6667, 0.3826], ["Ga", 0.8333, 0.1667, 0.3826], ["N", 0.1667, 0.6667, 0.3687], ["N", 0.3333, 1.0, 0.3687], ["N", 0.1667, 0.1667, 0.3687], ["N", 0.3333, 0.5, 0.3687], ["N", 0.5, 0.8333, 0.3687], ["N", 0.5, 0.3333, 0.3687], ["N", 0.6667, 0.6667, 0.3687], ["N", 0.8333, 1.0, 0.3687], ["N", 0.6667, 0.1667, 0.3687], ["N", 0.8333, 0.5, 0.3687], ["N", 0.0, 0.8333, 0.3687], ["N", 1.0, 0.3333, 0.3687], ["H", 0.3333, 1.0, 0.3466], ["H", 0.1667, 0.1667, 0.3466], ["H", 0.3333, 0.5, 0.3466], ["H", 0.5, 0.8333, 0.3466], ["H", 0.6667, 0.6667, 0.3466], ["H", 0.6667, 0.1667, 0.3466], ["H", 0.8333, 0.5, 0.3466], ["H", 0.0, 0.8333, 0.3466], ["H", 1.0, 0.3333, 0.3466], ["Ga", 0.0019, 0.5001, 0.0006], ["Ga", 0.1654, 0.837, 0.999], ["Ga", 0.9834, 0.9822, 0.0008], ["Ga", 0.1663, 0.3251, 0.9979], ["Ga", 0.3297, 0.6583, 0.9987], ["Ga", 0.335, 0.1671, 0.001], ["Ga", 0.4991, 0.4988, 0.9992], ["Ga", 0.6594, 0.8363, 0.0005], ["Ga", 0.496, 0.9989, 0.9963], ["Ga", 0.6635, 0.3291, 0.0029], ["Ga", 0.8339, 0.6584, 0.0012], ["Ga", 0.8323, 0.166, 0.0083], ["N", 0.1674, 0.6681, 0.013], ["N", 0.3349, 0.0005, 0.0135], ["N", 0.1585, 0.1548, 0.0126], ["N", 0.3297, 0.493, 0.0138], ["N", 0.4906, 0.8314, 0.0128], ["N", 0.4994, 0.3346, 0.0147], ["N", 0.6674, 0.669, 0.0126], ["N", 0.8275, 0.9973, 0.0154], ["N", 0.662, 0.1597, 0.0144], ["N", 0.8326, 0.4927, 0.0154], ["N", 0.9965, 0.8253, 0.015], ["N", 0.0028, 0.3318, 0.0133], ["Ga", 0.1678, 0.668, 0.0556], ["Ga", 0.3338, 0.9996, 0.0558], ["Ga", 0.1657, 0.1653, 0.0556], ["Ga", 0.3332, 0.4995, 0.0559], ["Ga", 0.4979, 0.8333, 0.0555], ["Ga", 0.4994, 0.3341, 0.0567], ["Ga", 0.6667, 0.6667, 0.0557], ["Ga", 0.8329, 0.9978, 0.0578], ["Ga", 0.6636, 0.1648, 0.0573], ["Ga", 0.8338, 0.4997, 0.057], ["Ga", 0.0003, 0.8321, 0.0567], ["Ga", 0.003, 0.3354, 0.0569], ["N", 0.0, 0.5, 0.0701], ["N", 0.1667, 0.8333, 0.0701], ["N", 0.0, 0.0, 0.0701], ["N", 0.1667, 0.3333, 0.0701], ["N", 0.3333, 0.6667, 0.0701], ["N", 0.3333, 0.1667, 0.0701], ["N", 0.5, 0.5, 0.0701], ["N", 0.6667, 0.8333, 0.0701], ["N", 0.5, 0.0, 0.0701], ["N", 0.6667, 0.3333, 0.0701], ["N", 0.8333, 0.6667, 0.0701], ["N", 0.8333, 0.1667, 0.0701], ["Ga", 0.0, 0.5, 0.1125], ["Ga", 0.1667, 0.8333, 0.1125], ["Ga", 0.0, 0.0, 0.1125], ["Ga", 0.1667, 0.3333, 0.1125], ["Ga", 0.3333, 0.6667, 0.1125], ["Ga", 0.3333, 0.1667, 0.1125], ["Ga", 0.5, 0.5, 0.1125], ["Ga", 0.6667, 0.8333, 0.1125], ["Ga", 0.5, 0.0, 0.1125], ["Ga", 0.6667, 0.3333, 0.1125], ["Ga", 0.8333, 0.6667, 0.1125], ["Ga", 0.8333, 0.1667, 0.1125], ["N", 0.1667, 0.6667, 0.1263], ["N", 0.3333, 1.0, 0.1263], ["N", 0.1667, 0.1667, 0.1263], ["N", 0.3333, 0.5, 0.1263], ["N", 0.5, 0.8333, 0.1263], ["N", 0.5, 0.3333, 0.1263], ["N", 0.6667, 0.6667, 0.1263], ["N", 0.8333, 1.0, 0.1263], ["N", 0.6667, 0.1667, 0.1263], ["N", 0.8333, 0.5, 0.1263], ["N", 0.0, 0.8333, 0.1263], ["N", 1.0, 0.3333, 0.1263], ["Ga", 0.1667, 0.6667, 0.1687], ["Ga", 0.3333, 1.0, 0.1687], ["Ga", 0.1667, 0.1667, 0.1687], ["Ga", 0.3333, 0.5, 0.1687], ["Ga", 0.5, 0.8333, 0.1687], ["Ga", 0.5, 0.3333, 0.1687], ["Ga", 0.6667, 0.6667, 0.1687], ["Ga", 0.8333, 1.0, 0.1687], ["Ga", 0.6667, 0.1667, 0.1687], ["Ga", 0.8333, 0.5, 0.1687], ["Ga", 0.0, 0.8333, 0.1687], ["Ga", 1.0, 0.3333, 0.1687], ["N", 0.0, 0.5, 0.1826], ["N", 0.1667, 0.8333, 0.1826], ["N", 0.0, 0.0, 0.1826], ["N", 0.1667, 0.3333, 0.1826], ["N", 0.3333, 0.6667, 0.1826], ["N", 0.3333, 0.1667, 0.1826], ["N", 0.5, 0.5, 0.1826], ["N", 0.6667, 0.8333, 0.1826], ["N", 0.5, 0.0, 0.1826], ["N", 0.6667, 0.3333, 0.1826], ["N", 0.8333, 0.6667, 0.1826], ["N", 0.8333, 0.1667, 0.1826], ["Ga", 0.0, 0.5, 0.2249], ["Ga", 0.1667, 0.8333, 0.2249], ["Ga", 0.0, 0.0, 0.2249], ["Ga", 0.1667, 0.3333, 0.2249], ["Ga", 0.3333, 0.6667, 0.2249], ["Ga", 0.3333, 0.1667, 0.2249], ["Ga", 0.5, 0.5, 0.2249], ["Ga", 0.6667, 0.8333, 0.2249], ["Ga", 0.5, 0.0, 0.2249], ["Ga", 0.6667, 0.3333, 0.2249], ["Ga", 0.8333, 0.6667, 0.2249], ["Ga", 0.8333, 0.1667, 0.2249], ["N", 0.1667, 0.6667, 0.2388], ["N", 0.3333, 1.0, 0.2388], ["N", 0.1667, 0.1667, 0.2388], ["N", 0.3333, 0.5, 0.2388], ["N", 0.5, 0.8333, 0.2388], ["N", 0.5, 0.3333, 0.2388], ["N", 0.6667, 0.6667, 0.2388], ["N", 0.8333, 1.0, 0.2388], ["N", 0.6667, 0.1667, 0.2388], ["N", 0.8333, 0.5, 0.2388], ["N", 0.0, 0.8333, 0.2388], ["N", 1.0, 0.3333, 0.2388], ["H", 0.3333, 1.0, 0.2609], ["H", 0.1667, 0.1667, 0.2609], ["H", 0.3333, 0.5, 0.2609], ["H", 0.5, 0.8333, 0.2609], ["H", 0.6667, 0.6667, 0.2609], ["H", 0.6667, 0.1667, 0.2609], ["H", 0.8333, 0.5, 0.2609], ["H", 0.0, 0.8333, 0.2609], ["H", 1.0, 0.3333, 0.2609], ["Hf", 0.3568, 0.4899, 0.8024], ["O", 0.6635, 0.3214, 0.6471], ["O", 0.1065, 0.1507, 0.8533], ["O", 0.9655, 0.9552, 0.6456], ["O", 0.8107, 0.4701, 0.7875], ["Hf", 0.7015, 0.1974, 0.6746], ["O", 0.4122, 0.8328, 0.9035], ["O", 0.1668, 0.8632, 0.9596], ["O", 0.9914, 0.8678, 0.8839], ["La", 0.8415, 0.6878, 0.6688], ["O", 0.1743, 0.476, 0.9065], ["O", 0.8563, 0.8536, 0.6989], ["O", 0.1758, 0.3499, 0.6463], ["O", 0.9351, 0.5838, 0.9063], ["La", 0.5605, 0.5693, 0.7393], ["O", 0.8192, 0.6142, 0.9618], ["O", 0.0127, 0.683, 0.6983], ["O", 0.0555, 0.9547, 0.7874], ["O", 0.8393, 0.2914, 0.9177], ["O", 0.4407, 0.8939, 0.8412], ["O", 0.254, 0.2837, 0.8029], ["O", 0.5209, 0.7634, 0.7147], ["O", 0.6791, 0.5101, 0.6983], ["Hf", 0.8248, 0.4582, 0.9395], ["O", 0.6929, 0.9171, 0.7737], ["O", 0.6469, 0.8607, 0.9613], ["O", 0.9994, 0.502, 0.9608], ["O", 0.553, 0.1123, 0.8958], ["La", 0.3163, 0.636, 0.867], ["Hf", 0.136, 0.6413, 0.6721], ["La", 0.7244, 0.3124, 0.8711], ["La", 0.5688, 0.5227, 0.8778], ["O", 0.6617, 0.3092, 0.9633], ["Hf", 0.2927, 0.1896, 0.8703], ["O", 0.7347, 0.8504, 0.8963], ["La", 0.2416, 0.883, 0.8047], ["O", 0.3106, 0.6231, 0.9591], ["O", 0.9919, 0.516, 0.6452], ["Hf", 0.4566, 0.1258, 0.7422], ["O", 0.1274, 0.7467, 0.7627], ["Hf", 0.3723, 0.9533, 0.8758], ["O", 0.6643, 0.8352, 0.6495], ["Hf", 0.1852, 0.3489, 0.6871], ["O", 0.9293, 0.9317, 0.9628], ["O", 0.2223, 0.5558, 0.8149], ["Hf", 0.4997, 0.1926, 0.9345], ["O", 0.9436, 0.1968, 0.8015], ["Hf", 0.6269, 0.9635, 0.7393], ["O", 0.7793, 0.5638, 0.8536], ["Hf", 0.3298, 0.4722, 0.9349], ["La", 0.5601, 0.3164, 0.8027], ["O", 0.1857, 0.7601, 0.878], ["O", 0.6879, 0.0131, 0.6946], ["O", 0.3364, 0.6778, 0.6482], ["O", 0.5504, 0.3374, 0.749], ["Hf", 0.0595, 0.1132, 0.8105], ["La", 0.292, 0.0032, 0.6751], ["La", 0.6396, 0.9801, 0.92], ["La", 0.9707, 0.4252, 0.812], ["O", 0.3328, 0.3349, 0.9014], ["O", 0.4442, 0.5592, 0.8425], ["Hf", 0.5189, 0.3633, 0.6732], ["La", 0.0269, 0.8627, 0.7388], ["O", 0.4833, 0.3051, 0.8535], ["O", 0.2633, 0.0307, 0.7231], ["O", 0.357, 0.5482, 0.7608], ["O", 0.8401, 0.3383, 0.6978], ["O", 0.5009, 0.5144, 0.9594], ["O", 0.7078, 0.236, 0.8239], ["La", 0.8245, 0.6889, 0.8021], ["O", 0.0095, 0.1319, 0.9065], ["O", 0.5078, 0.0335, 0.9559], ["O", 0.9773, 0.4105, 0.8615], ["O", 0.3186, 0.8119, 0.6922], ["O", 0.5628, 0.5349, 0.7919], ["O", 0.5066, 0.9946, 0.6502], ["O", 0.2771, 0.0232, 0.8468], ["La", 0.183, 0.7027, 0.9325], ["O", 0.1672, 0.5118, 0.7], ["La", 0.1318, 0.0666, 0.9391], ["O", 0.5773, 0.5195, 0.6446], ["Hf", 0.4982, 0.8249, 0.6736], ["O", 0.3108, 0.0774, 0.904], ["O", 0.8274, 0.15, 0.6477], ["La", 0.276, 0.6863, 0.7395], ["O", 0.8177, 0.12, 0.8703], ["O", 0.1429, 0.8064, 0.6462], ["O", 0.6622, 0.16, 0.7443], ["O", 0.8044, 0.6734, 0.7521], ["Hf", 0.9817, 0.6975, 0.8693], ["Hf", 0.9936, 0.3007, 0.8954], ["O", 0.6349, 0.3833, 0.9126], ["La", 0.794, 0.4386, 0.7356], ["O", 0.4029, 0.1021, 0.7838], ["Hf", 0.903, 0.9867, 0.874], ["O", 0.3763, 0.3857, 0.6974], ["O", 0.3566, 0.1864, 0.9609], ["O", 0.3594, 0.205, 0.6472], ["O", 0.436, 0.9201, 0.7492], ["O", 0.4724, 0.6169, 0.9067], ["O", 0.0265, 0.7063, 0.826], ["Hf", 0.868, 0.012, 0.6748], ["O", 0.5224, 0.189, 0.6947], ["La", 0.7135, 0.7241, 0.9398], ["La", 0.7034, 0.0247, 0.8188], ["O", 0.8658, 0.9411, 0.8308], ["O", 0.1756, 0.3058, 0.9584], ["O", 0.03, 0.1599, 0.6962]]}, "structure_after_r2scan": {"lattice_angstrom": [[9.567, 5.524, 0.0], [-9.567, 5.524, 0.0], [0.0, 0.0, 46.183]], "sites_fractional": [["Ga", 0.0019, 0.5008, 0.6068], ["Ga", 0.1667, 0.8299, 0.607], ["Ga", 0.9988, 0.0003, 0.6077], ["Ga", 0.1689, 0.3365, 0.6078], ["Ga", 0.3354, 0.6673, 0.6085], ["Ga", 0.3375, 0.1759, 0.6078], ["Ga", 0.5082, 0.5046, 0.6078], ["Ga", 0.6693, 0.8394, 0.6094], ["Ga", 0.5023, 0.0019, 0.6095], ["Ga", 0.6655, 0.3338, 0.6076], ["Ga", 0.8339, 0.6673, 0.5964], ["Ga", 0.8357, 0.1691, 0.608], ["N", 0.1701, 0.6666, 0.5929], ["N", 0.3347, 0.0032, 0.5953], ["N", 0.1664, 0.1671, 0.5942], ["N", 0.3394, 0.5028, 0.5944], ["N", 0.5019, 0.8358, 0.5945], ["N", 0.5035, 0.3375, 0.5926], ["N", 0.6696, 0.675, 0.5926], ["N", 0.8338, 0.0021, 0.5936], ["N", 0.6674, 0.1676, 0.5941], ["N", 0.8327, 0.4986, 0.5925], ["N", 0.003, 0.8356, 0.5925], ["N", 0.0013, 0.3343, 0.5935], ["Ga", 0.1678, 0.6666, 0.5513], ["Ga", 0.3347, 0.0013, 0.5523], ["Ga", 0.1669, 0.1672, 0.5519], ["Ga", 0.3339, 0.5006, 0.552], ["Ga", 0.5001, 0.834, 0.5522], ["Ga", 0.5003, 0.3338, 0.5512], ["Ga", 0.6636, 0.668, 0.5502], ["Ga", 0.8328, 0.0002, 0.5517], ["Ga", 0.6665, 0.1659, 0.5519], ["Ga", 0.8331, 0.4965, 0.55], ["Ga", 0.0035, 0.837, 0.55], ["Ga", 0.0001, 0.3327, 0.5516], ["N", 0.0, 0.5, 0.5374], ["N", 0.1667, 0.8333, 0.5374], ["N", 0.0, 0.0, 0.5374], ["N", 0.1667, 0.3333, 0.5374], ["N", 0.3333, 0.6667, 0.5374], ["N", 0.3333, 0.1667, 0.5374], ["N", 0.5, 0.5, 0.5374], ["N", 0.6667, 0.8333, 0.5374], ["N", 0.5, 0.0, 0.5374], ["N", 0.6667, 0.3333, 0.5374], ["N", 0.8333, 0.6667, 0.5374], ["N", 0.8333, 0.1667, 0.5374], ["Ga", 0.0, 0.5, 0.4951], ["Ga", 0.1667, 0.8333, 0.4951], ["Ga", 0.0, 0.0, 0.4951], ["Ga", 0.1667, 0.3333, 0.4951], ["Ga", 0.3333, 0.6667, 0.4951], ["Ga", 0.3333, 0.1667, 0.4951], ["Ga", 0.5, 0.5, 0.4951], ["Ga", 0.6667, 0.8333, 0.4951], ["Ga", 0.5, 0.0, 0.4951], ["Ga", 0.6667, 0.3333, 0.4951], ["Ga", 0.8333, 0.6667, 0.4951], ["Ga", 0.8333, 0.1667, 0.4951], ["N", 0.1667, 0.6667, 0.4812], ["N", 0.3333, 1.0, 0.4812], ["N", 0.1667, 0.1667, 0.4812], ["N", 0.3333, 0.5, 0.4812], ["N", 0.5, 0.8333, 0.4812], ["N", 0.5, 0.3333, 0.4812], ["N", 0.6667, 0.6667, 0.4812], ["N", 0.8333, 1.0, 0.4812], ["N", 0.6667, 0.1667, 0.4812], ["N", 0.8333, 0.5, 0.4812], ["N", 0.0, 0.8333, 0.4812], ["N", 1.0, 0.3333, 0.4812], ["Ga", 0.1667, 0.6667, 0.4388], ["Ga", 0.3333, 1.0, 0.4388], ["Ga", 0.1667, 0.1667, 0.4388], ["Ga", 0.3333, 0.5, 0.4388], ["Ga", 0.5, 0.8333, 0.4388], ["Ga", 0.5, 0.3333, 0.4388], ["Ga", 0.6667, 0.6667, 0.4388], ["Ga", 0.8333, 1.0, 0.4388], ["Ga", 0.6667, 0.1667, 0.4388], ["Ga", 0.8333, 0.5, 0.4388], ["Ga", 0.0, 0.8333, 0.4388], ["Ga", 1.0, 0.3333, 0.4388], ["N", 0.0, 0.5, 0.425], ["N", 0.1667, 0.8333, 0.425], ["N", 0.0, 0.0, 0.425], ["N", 0.1667, 0.3333, 0.425], ["N", 0.3333, 0.6667, 0.425], ["N", 0.3333, 0.1667, 0.425], ["N", 0.5, 0.5, 0.425], ["N", 0.6667, 0.8333, 0.425], ["N", 0.5, 0.0, 0.425], ["N", 0.6667, 0.3333, 0.425], ["N", 0.8333, 0.6667, 0.425], ["N", 0.8333, 0.1667, 0.425], ["Ga", 0.0, 0.5, 0.3826], ["Ga", 0.1667, 0.8333, 0.3826], ["Ga", 0.0, 0.0, 0.3826], ["Ga", 0.1667, 0.3333, 0.3826], ["Ga", 0.3333, 0.6667, 0.3826], ["Ga", 0.3333, 0.1667, 0.3826], ["Ga", 0.5, 0.5, 0.3826], ["Ga", 0.6667, 0.8333, 0.3826], ["Ga", 0.5, 0.0, 0.3826], ["Ga", 0.6667, 0.3333, 0.3826], ["Ga", 0.8333, 0.6667, 0.3826], ["Ga", 0.8333, 0.1667, 0.3826], ["N", 0.1667, 0.6667, 0.3687], ["N", 0.3333, 1.0, 0.3687], ["N", 0.1667, 0.1667, 0.3687], ["N", 0.3333, 0.5, 0.3687], ["N", 0.5, 0.8333, 0.3687], ["N", 0.5, 0.3333, 0.3687], ["N", 0.6667, 0.6667, 0.3687], ["N", 0.8333, 1.0, 0.3687], ["N", 0.6667, 0.1667, 0.3687], ["N", 0.8333, 0.5, 0.3687], ["N", 0.0, 0.8333, 0.3687], ["N", 1.0, 0.3333, 0.3687], ["H", 0.3333, 1.0, 0.3466], ["H", 0.1667, 0.1667, 0.3466], ["H", 0.3333, 0.5, 0.3466], ["H", 0.5, 0.8333, 0.3466], ["H", 0.6667, 0.6667, 0.3466], ["H", 0.6667, 0.1667, 0.3466], ["H", 0.8333, 0.5, 0.3466], ["H", 0.0, 0.8333, 0.3466], ["H", 1.0, 0.3333, 0.3466], ["Ga", 0.0017, 0.5026, 0.0004], ["Ga", 0.1658, 0.8392, 0.9991], ["Ga", 0.986, 0.9856, 0.0005], ["Ga", 0.1679, 0.3276, 0.9979], ["Ga", 0.3298, 0.6603, 0.9987], ["Ga", 0.3355, 0.1688, 0.0004], ["Ga", 0.4993, 0.5011, 0.9993], ["Ga", 0.6603, 0.8389, 0.0003], ["Ga", 0.497, 0.0016, 0.9961], ["Ga", 0.6645, 0.3318, 0.0024], ["Ga", 0.8338, 0.6613, 0.0013], ["Ga", 0.8332, 0.1677, 0.0077], ["N", 0.1676, 0.67, 0.0132], ["N", 0.3361, 0.0029, 0.0135], ["N", 0.1603, 0.1573, 0.0128], ["N", 0.3303, 0.4953, 0.014], ["N", 0.4915, 0.8338, 0.0129], ["N", 0.4999, 0.3362, 0.0146], ["N", 0.6674, 0.6714, 0.013], ["N", 0.829, 0.9996, 0.0155], ["N", 0.6632, 0.1622, 0.0143], ["N", 0.8328, 0.495, 0.0155], ["N", 0.9971, 0.8274, 0.0152], ["N", 0.0035, 0.3341, 0.0132], ["Ga", 0.1677, 0.6683, 0.0554], ["Ga", 0.334, 0.0002, 0.0555], ["Ga", 0.166, 0.1655, 0.0554], ["Ga", 0.3332, 0.4997, 0.0557], ["Ga", 0.4978, 0.8337, 0.0553], ["Ga", 0.4993, 0.3342, 0.0564], ["Ga", 0.6666, 0.6671, 0.0556], ["Ga", 0.8329, 0.9983, 0.0574], ["Ga", 0.6637, 0.1651, 0.0569], ["Ga", 0.8337, 0.4999, 0.0568], ["Ga", 0.0003, 0.8323, 0.0565], ["Ga", 0.0031, 0.3357, 0.0565], ["N", 0.0, 0.5, 0.0701], ["N", 0.1667, 0.8333, 0.0701], ["N", 0.0, 0.0, 0.0701], ["N", 0.1667, 0.3333, 0.0701], ["N", 0.3333, 0.6667, 0.0701], ["N", 0.3333, 0.1667, 0.0701], ["N", 0.5, 0.5, 0.0701], ["N", 0.6667, 0.8333, 0.0701], ["N", 0.5, 0.0, 0.0701], ["N", 0.6667, 0.3333, 0.0701], ["N", 0.8333, 0.6667, 0.0701], ["N", 0.8333, 0.1667, 0.0701], ["Ga", 0.0, 0.5, 0.1125], ["Ga", 0.1667, 0.8333, 0.1125], ["Ga", 0.0, 0.0, 0.1125], ["Ga", 0.1667, 0.3333, 0.1125], ["Ga", 0.3333, 0.6667, 0.1125], ["Ga", 0.3333, 0.1667, 0.1125], ["Ga", 0.5, 0.5, 0.1125], ["Ga", 0.6667, 0.8333, 0.1125], ["Ga", 0.5, 0.0, 0.1125], ["Ga", 0.6667, 0.3333, 0.1125], ["Ga", 0.8333, 0.6667, 0.1125], ["Ga", 0.8333, 0.1667, 0.1125], ["N", 0.1667, 0.6667, 0.1263], ["N", 0.3333, 1.0, 0.1263], ["N", 0.1667, 0.1667, 0.1263], ["N", 0.3333, 0.5, 0.1263], ["N", 0.5, 0.8333, 0.1263], ["N", 0.5, 0.3333, 0.1263], ["N", 0.6667, 0.6667, 0.1263], ["N", 0.8333, 1.0, 0.1263], ["N", 0.6667, 0.1667, 0.1263], ["N", 0.8333, 0.5, 0.1263], ["N", 0.0, 0.8333, 0.1263], ["N", 1.0, 0.3333, 0.1263], ["Ga", 0.1667, 0.6667, 0.1687], ["Ga", 0.3333, 1.0, 0.1687], ["Ga", 0.1667, 0.1667, 0.1687], ["Ga", 0.3333, 0.5, 0.1687], ["Ga", 0.5, 0.8333, 0.1687], ["Ga", 0.5, 0.3333, 0.1687], ["Ga", 0.6667, 0.6667, 0.1687], ["Ga", 0.8333, 1.0, 0.1687], ["Ga", 0.6667, 0.1667, 0.1687], ["Ga", 0.8333, 0.5, 0.1687], ["Ga", 0.0, 0.8333, 0.1687], ["Ga", 1.0, 0.3333, 0.1687], ["N", 0.0, 0.5, 0.1826], ["N", 0.1667, 0.8333, 0.1826], ["N", 0.0, 0.0, 0.1826], ["N", 0.1667, 0.3333, 0.1826], ["N", 0.3333, 0.6667, 0.1826], ["N", 0.3333, 0.1667, 0.1826], ["N", 0.5, 0.5, 0.1826], ["N", 0.6667, 0.8333, 0.1826], ["N", 0.5, 0.0, 0.1826], ["N", 0.6667, 0.3333, 0.1826], ["N", 0.8333, 0.6667, 0.1826], ["N", 0.8333, 0.1667, 0.1826], ["Ga", 0.0, 0.5, 0.2249], ["Ga", 0.1667, 0.8333, 0.2249], ["Ga", 0.0, 0.0, 0.2249], ["Ga", 0.1667, 0.3333, 0.2249], ["Ga", 0.3333, 0.6667, 0.2249], ["Ga", 0.3333, 0.1667, 0.2249], ["Ga", 0.5, 0.5, 0.2249], ["Ga", 0.6667, 0.8333, 0.2249], ["Ga", 0.5, 0.0, 0.2249], ["Ga", 0.6667, 0.3333, 0.2249], ["Ga", 0.8333, 0.6667, 0.2249], ["Ga", 0.8333, 0.1667, 0.2249], ["N", 0.1667, 0.6667, 0.2388], ["N", 0.3333, 1.0, 0.2388], ["N", 0.1667, 0.1667, 0.2388], ["N", 0.3333, 0.5, 0.2388], ["N", 0.5, 0.8333, 0.2388], ["N", 0.5, 0.3333, 0.2388], ["N", 0.6667, 0.6667, 0.2388], ["N", 0.8333, 1.0, 0.2388], ["N", 0.6667, 0.1667, 0.2388], ["N", 0.8333, 0.5, 0.2388], ["N", 0.0, 0.8333, 0.2388], ["N", 1.0, 0.3333, 0.2388], ["H", 0.3333, 1.0, 0.2609], ["H", 0.1667, 0.1667, 0.2609], ["H", 0.3333, 0.5, 0.2609], ["H", 0.5, 0.8333, 0.2609], ["H", 0.6667, 0.6667, 0.2609], ["H", 0.6667, 0.1667, 0.2609], ["H", 0.8333, 0.5, 0.2609], ["H", 0.0, 0.8333, 0.2609], ["H", 1.0, 0.3333, 0.2609], ["Hf", 0.3566, 0.5006, 0.8019], ["O", 0.6645, 0.3288, 0.6472], ["O", 0.1056, 0.1618, 0.8535], ["O", 0.967, 0.965, 0.6464], ["O", 0.8118, 0.4815, 0.7876], ["Hf", 0.7027, 0.2062, 0.6749], ["O", 0.4093, 0.8373, 0.9025], ["O", 0.1676, 0.8653, 0.9601], ["O", 0.9989, 0.8883, 0.8866], ["La", 0.8319, 0.6975, 0.6691], ["O", 0.1736, 0.4839, 0.9072], ["O", 0.8525, 0.8637, 0.6995], ["O", 0.1727, 0.3483, 0.6466], ["O", 0.9323, 0.5999, 0.9067], ["La", 0.561, 0.5818, 0.7393], ["O", 0.8163, 0.6185, 0.9625], ["O", 0.0073, 0.689, 0.698], ["O", 0.0551, 0.9654, 0.7866], ["O", 0.8431, 0.3057, 0.9168], ["O", 0.4375, 0.8998, 0.8406], ["O", 0.2552, 0.2952, 0.8041], ["O", 0.52, 0.7711, 0.7149], ["O", 0.6756, 0.5179, 0.6982], ["Hf", 0.8246, 0.4661, 0.9388], ["O", 0.6886, 0.9248, 0.7736], ["O", 0.6514, 0.8666, 0.9615], ["O", 0.9965, 0.5072, 0.961], ["O", 0.5545, 0.1194, 0.8956], ["La", 0.2988, 0.6379, 0.8649], ["Hf", 0.1321, 0.6474, 0.6723], ["La", 0.7261, 0.3252, 0.8708], ["La", 0.5685, 0.538, 0.8763], ["O", 0.6634, 0.3153, 0.9631], ["Hf", 0.2949, 0.2005, 0.8692], ["O", 0.7349, 0.8541, 0.895], ["La", 0.2441, 0.8932, 0.8038], ["O", 0.3093, 0.627, 0.9595], ["O", 0.9952, 0.5162, 0.6452], ["Hf", 0.4574, 0.1369, 0.7422], ["O", 0.1186, 0.7468, 0.7627], ["Hf", 0.3726, 0.962, 0.8753], ["O", 0.6648, 0.8387, 0.6498], ["Hf", 0.183, 0.3561, 0.6874], ["O", 0.9348, 0.9375, 0.9628], ["O", 0.2214, 0.5685, 0.8135], ["Hf", 0.5014, 0.1987, 0.9338], ["O", 0.9451, 0.2069, 0.8012], ["Hf", 0.6223, 0.9702, 0.7394], ["O", 0.782, 0.5817, 0.8543], ["Hf", 0.3301, 0.4765, 0.9343], ["La", 0.5618, 0.3292, 0.8021], ["O", 0.1834, 0.7718, 0.8788], ["O", 0.6863, 0.0207, 0.6945], ["O", 0.3372, 0.6815, 0.6484], ["O", 0.5516, 0.3487, 0.7488], ["Hf", 0.0595, 0.1226, 0.8103], ["La", 0.294, 0.0088, 0.675], ["La", 0.6347, 0.979, 0.9188], ["La", 0.9707, 0.4333, 0.8109], ["O", 0.3278, 0.341, 0.9011], ["O", 0.4376, 0.5707, 0.8424], ["Hf", 0.5162, 0.3687, 0.6734], ["La", 0.0275, 0.8735, 0.7381], ["O", 0.4863, 0.3178, 0.8531], ["O", 0.2642, 0.0389, 0.7228], ["O", 0.3541, 0.5551, 0.7602], ["O", 0.8403, 0.3442, 0.6985], ["O", 0.4994, 0.5177, 0.96], ["O", 0.7086, 0.2466, 0.824], ["La", 0.8306, 0.7054, 0.8018], ["O", 0.0022, 0.1388, 0.9074], ["O", 0.5105, 0.0393, 0.9561], ["O", 0.9868, 0.4243, 0.8608], ["O", 0.3178, 0.8169, 0.6921], ["O", 0.5621, 0.5484, 0.7923], ["O", 0.506, 0.9993, 0.6502], ["O", 0.2772, 0.0323, 0.8464], ["La", 0.1839, 0.7068, 0.9322], ["O", 0.1661, 0.5197, 0.7], ["La", 0.1309, 0.0691, 0.9372], ["O", 0.5743, 0.5251, 0.6448], ["Hf", 0.4975, 0.8302, 0.6737], ["O", 0.3154, 0.0893, 0.9031], ["O", 0.8269, 0.1565, 0.6478], ["La", 0.272, 0.6924, 0.7396], ["O", 0.8168, 0.1286, 0.8702], ["O", 0.1436, 0.8116, 0.6461], ["O", 0.6593, 0.1666, 0.7448], ["O", 0.8053, 0.6847, 0.7518], ["Hf", 0.9829, 0.7175, 0.87], ["Hf", 0.9943, 0.3094, 0.8948], ["O", 0.6338, 0.3926, 0.9127], ["La", 0.7979, 0.4552, 0.7355], ["O", 0.4017, 0.115, 0.7835], ["Hf", 0.9035, 0.998, 0.8738], ["O", 0.3728, 0.3898, 0.6971], ["O", 0.356, 0.1866, 0.9606], ["O", 0.3608, 0.2103, 0.647], ["O", 0.4316, 0.9268, 0.7501], ["O", 0.4783, 0.6256, 0.9086], ["O", 0.0298, 0.7281, 0.827], ["Hf", 0.8687, 0.0231, 0.6754], ["O", 0.5229, 0.1971, 0.6947], ["La", 0.7119, 0.726, 0.9391], ["La", 0.7023, 0.0348, 0.8185], ["O", 0.8681, 0.9511, 0.8306], ["O", 0.179, 0.3093, 0.9588], ["O", 0.0279, 0.1688, 0.6974]]}, "definitions": "The barrier for holes is the channel's valence edge less the insulator's, and that for electrons is the insulator's conduction edge less the channel's. By our own rule, the glass's valence edge passes over one filled level for every 20 anions, which in oxides usually puts it 0.2 to 0.7 eV under the highest, and with nitrogen can put it further. Its conduction edge passes over up to as many empty levels that are spread over fewer than ten atoms.", "run_times": ["r²SCAN and HSE06 on the channel's crystal (4 atoms): 11 s on 16 vCPUs (Intel Xeon).", "melt, quench and vibrations of the glass with PET-MAD, 6 runs (99 atoms): 818 to 2,254 s each on 4 vCPUs (AMD EPYC, Intel Xeon).", "r²SCAN relaxation of the glass in the DFT code, 6 runs (99 atoms): 129 to 934 s each on 16 vCPUs (AMD EPYC, Intel Xeon).", "levels of the glass in the DFT code, once with HSE06 and twice with dielectric-dependent PBE0, 6 runs (99 atoms): 466 to 1,230 s each on 16 vCPUs (AMD EPYC, Intel Xeon).", "melt and quench of the insulator on the channel with PET-MAD, 10 runs (276 atoms): 660 to 1,220 s each on 16 vCPUs (AMD EPYC, Intel Xeon).", "r²SCAN relaxation of the stack in the DFT code, 10 runs (366 atoms): 418 to 2,090 s each on 16 vCPUs (AMD EPYC, Intel Xeon)."]}